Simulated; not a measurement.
{"material": "Pt(111) on IrO₂(101) (rutile structure)", "family": "metal films on metallic oxides", "design": {"metal": "Pt(111)", "substrate": "IrO2(101)"}, "interface": "Pt(111) on IrO₂(101) (rutile structure)", "metal_structure": "fcc", "model": "A clean film on a clean face, at 0 K. It is strained to a common cell with at least six of its atoms to a layer, and never to a smaller one or a multiple of that, even where the two lattices match, so it usually meets the face at many different sites. The work of adhesion is the work to part them, or twice the metal's surface energy if that is less. The contact angle follows from it by the Young–Dupré equation.", "method": "r²SCAN+rVV10 with PAW at 450 eV, in the DFT code. The learned potential PET-MAD searched for the face's reconstruction and the film's placing, and DFT relaxed the lowest that it found, with the ceramic's lower half held and the film's outer layers rigid. There is no dipole correction. Each material's crystal and surface energy, and an insulator's band edges, were calculated once beforehand, and aren't among this design's timed runs.", "check_against_measurements": {"summary": "No measurement of wetting was found for these crystals, so the values are unchecked. On insulating oxides and halides, the same method's changes were 0.73 J/m² off, against 0.84 for predicting none.", "properties": {}}, "known_limit": "There is no Hubbard U, and no spin unless the metal is a magnet, so the oxide's metal ions at the cut face may be poorly described.", "work_of_adhesion_J_per_m2": 2.34, "work_to_part_J_per_m2": 2.34, "work_to_part_before_sides_relax_J_per_m2": 3.14, "work_to_part_by_PET_MAD_J_per_m2": 1.8, "given_back_as_sides_relax_J_per_m2": {"film": 0.32, "ceramic": 0.48}, "contact_angle_degrees": 83, "metal_surface_energy_J_per_m2": 2.1, "ceramic_surface_energy_mean_of_both_faces_J_per_m2": 2.29, "first_layer_above_highest_ceramic_atom_angstrom": 1.82, "first_layer_to_nearest_ceramic_atom": {"Pt–O": {"least_angstrom": 2.04, "mean_angstrom": 2.43, "film_atoms": 11, "film_atoms_near_the_least": 6, "near_means_within_angstrom": 0.35}, "Pt–Ir": {"least_angstrom": 2.62, "mean_angstrom": 2.88, "film_atoms": 11, "film_atoms_near_the_least": 6, "near_means_within_angstrom": 0.35}}, "in_the_top_angstrom_of_a_cell_of_the_bare_face": "2 O and 2 Ir", "area_angstrom2": 73.5, "film_principal_strains": [0.0621, -0.0574], "angle_as_laid_between_film_shortest_in_plane_bond_and_face_shortest_repeat_degrees": 9.9, "k_mesh": [4, 3, 1], "crystals": ["IrO₂ is indexed in P42/mnm, with a = 4.473 Å, c = 3.159 Å, as DFT relaxed it. It started from the Crystallography Open Database's entry 2101854, which PET-MAD relaxed first."], "structure_relaxed_by_PET_MAD": {"cell_angstrom": [[-5.476, 4.473, 0.0], [-5.476, -8.946, 0.0], [0.0, 0.0, 28.981]], "elements": ["O", "O", "O", "O", "O", "O", "Ir", "Ir", "Ir", "Ir", "Ir", "Ir", "O", "O", "O", "O", "O", "O", "O", "O", "O", "O", "O", "O", "Ir", "Ir", "Ir", "Ir", "Ir", "Ir", "O", "O", "O", "O", "O", "O", "O", "O", "O", "O", "O", "O", "Ir", "Ir", "Ir", "Ir", "Ir", "Ir", "O", "O", "O", "O", "O", "O", "O", "O", "O", "O", "O", "O", "Ir", "Ir", "Ir", "Ir", "Ir", "Ir", "O", "O", "O", "O", "O", "O", "Pt", "Pt", "Pt", "Pt", "Pt", "Pt", "Pt", "Pt", "Pt", "Pt", "Pt", "Pt", "Pt", "Pt", "Pt", "Pt", "Pt", "Pt", "Pt", "Pt", "Pt", "Pt", "Pt", "Pt", "Pt", "Pt", "Pt", "Pt", "Pt", "Pt", "Pt", "Pt", "Pt", "Pt", "Pt", "Pt", "Pt", "Pt", "Pt", "Pt", "Pt", "Pt", "Pt", "Pt"], "positions_angstrom": [[-4.79, -5.831, 5.5], [-4.79, 3.115, 5.5], [-4.79, -1.358, 5.5], [-7.529, -0.879, 5.5], [-7.529, -5.352, 5.5], [-2.052, -0.879, 5.5], [-9.053, -4.578, 6.265], [-3.577, -0.105, 6.265], [-3.577, -4.578, 6.265], [-6.315, -2.132, 6.265], [-6.315, -6.605, 6.265], [-6.315, 2.341, 6.265], [-7.952, -3.113, 7.021], [-2.476, 1.36, 7.021], [-2.476, -3.113, 7.021], [-5.214, -8.07, 7.021], [-5.214, 0.876, 7.021], [-5.214, -3.597, 7.021], [-6.599, -1.388, 8.056], [-6.599, -5.862, 8.056], [-1.123, -1.388, 8.056], [-3.861, -5.322, 8.056], [-9.337, -5.322, 8.056], [-3.861, -0.848, 8.056], [-5.468, -8.925, 8.81], [-5.468, 0.021, 8.81], [-5.468, -4.452, 8.81], [-8.206, -2.258, 8.81], [-2.73, 2.215, 8.81], [-2.73, -2.258, 8.81], [-9.815, -3.092, 9.618], [-4.339, 1.381, 9.618], [-4.339, -3.092, 9.618], [-7.077, -3.618, 9.618], [-1.601, 0.856, 9.618], [-7.077, 0.856, 9.618], [-8.386, -1.404, 10.618], [-8.426, -5.857, 10.606], [-2.933, -1.385, 10.623], [-5.649, -0.844, 10.625], [-5.664, -5.332, 10.607], [-5.695, 3.643, 10.616], [-7.278, -4.483, 11.402], [-1.84, 0.024, 11.417], [-7.264, -0.014, 11.423], [-4.529, -6.717, 11.398], [-4.58, 2.254, 11.403], [-4.53, -2.234, 11.433], [-6.153, -3.086, 12.17], [-6.173, -7.544, 12.17], [-6.205, 1.428, 12.162], [-8.891, -3.642, 12.168], [-3.467, 0.867, 12.162], [-3.423, -3.662, 12.183], [-4.668, -5.908, 13.209], [-4.828, 3.106, 13.206], [-4.716, -1.396, 13.298], [-7.396, -0.866, 13.274], [-7.499, -5.357, 13.189], [-2.068, -0.744, 13.264], [-9.116, -4.526, 14.006], [-3.672, 0.097, 14.092], [-3.566, -4.527, 14.039], [-6.306, -2.318, 14.061], [-6.305, -6.674, 13.99], [-6.458, 2.321, 14.034], [-7.886, -3.24, 14.783], [-2.473, 1.518, 14.772], [-2.63, -2.986, 14.728], [-5.169, -8.051, 14.749], [-5.354, 0.918, 14.765], [-5.22, -3.799, 14.777], [-8.498, -1.078, 16.418], [-11.311, 2.599, 16.594], [-8.582, 1.533, 16.711], [-10.318, -3.29, 16.749], [-7.666, -3.763, 16.74], [-11.156, -0.843, 16.166], [-12.04, -5.57, 16.493], [-9.447, -5.734, 16.378], [-12.908, -2.821, 16.789], [-11.423, -8.154, 16.725], [-14.584, -4.85, 16.666], [-9.212, -0.05, 18.87], [-6.673, -0.772, 18.93], [-9.689, 2.717, 18.965], [-11.224, -2.034, 18.906], [-8.709, -2.773, 18.977], [-11.681, 0.811, 18.933], [-13.172, -4.219, 19.014], [-10.661, -4.896, 18.95], [-13.643, -1.133, 18.896], [-12.613, -6.987, 18.982], [-10.07, -7.655, 18.965], [-10.151, 1.206, 21.214], [-7.662, 0.392, 21.214], [-5.173, -0.421, 21.214], [-12.142, -0.827, 21.214], [-9.653, -1.641, 21.214], [-7.164, -2.454, 21.214], [-14.134, -2.861, 21.214], [-11.644, -3.674, 21.214], [-9.155, -4.487, 21.214], [-13.636, -5.707, 21.214], [-11.147, -6.52, 21.214], [-8.16, -1.234, 23.481], [-11.147, 2.426, 23.481], [-8.657, 1.612, 23.481], [-10.151, -3.267, 23.481], [-7.662, -4.081, 23.481], [-10.649, -0.421, 23.481], [-12.142, -5.301, 23.481], [-9.653, -6.114, 23.481], [-12.64, -2.454, 23.481], [-11.644, -8.147, 23.481], [-14.632, -4.487, 23.481]]}, "structure_relaxed_by_DFT": {"cell_angstrom": [[-5.476, 4.473, 0.0], [-5.476, -8.946, 0.0], [0.0, 0.0, 28.981]], "elements": ["O", "O", "O", "O", "O", "O", "Ir", "Ir", "Ir", "Ir", "Ir", "Ir", "O", "O", "O", "O", "O", "O", "O", "O", "O", "O", "O", "O", "Ir", "Ir", "Ir", "Ir", "Ir", "Ir", "O", "O", "O", "O", "O", "O", "O", "O", "O", "O", "O", "O", "Ir", "Ir", "Ir", "Ir", "Ir", "Ir", "O", "O", "O", "O", "O", "O", "O", "O", "O", "O", "O", "O", "Ir", "Ir", "Ir", "Ir", "Ir", "Ir", "O", "O", "O", "O", "O", "O", "Pt", "Pt", "Pt", "Pt", "Pt", "Pt", "Pt", "Pt", "Pt", "Pt", "Pt", "Pt", "Pt", "Pt", "Pt", "Pt", "Pt", "Pt", "Pt", "Pt", "Pt", "Pt", "Pt", "Pt", "Pt", "Pt", "Pt", "Pt", "Pt", "Pt", "Pt", "Pt", "Pt", "Pt", "Pt", "Pt", "Pt", "Pt", "Pt", "Pt", "Pt", "Pt", "Pt", "Pt"], "positions_angstrom": [[-4.79, -5.831, 5.5], [-4.79, 3.115, 5.5], [-4.79, -1.358, 5.5], [-7.529, -0.879, 5.5], [-7.529, -5.352, 5.5], [-2.052, -0.879, 5.5], [-9.053, -4.578, 6.265], [-3.577, -0.105, 6.265], [-3.577, -4.578, 6.265], [-6.315, -2.132, 6.265], [-6.315, -6.605, 6.265], [-6.315, 2.341, 6.265], [-7.952, -3.113, 7.021], [-2.476, 1.36, 7.021], [-2.476, -3.113, 7.021], [-5.214, -8.07, 7.021], [-5.214, 0.876, 7.021], [-5.214, -3.597, 7.021], [-6.599, -1.388, 8.056], [-6.599, -5.862, 8.056], [-1.123, -1.388, 8.056], [-3.861, -5.322, 8.056], [-9.337, -5.322, 8.056], [-3.861, -0.848, 8.056], [-5.468, -8.925, 8.81], [-5.468, 0.021, 8.81], [-5.468, -4.452, 8.81], [-8.206, -2.258, 8.81], [-2.73, 2.215, 8.81], [-2.73, -2.258, 8.81], [-9.815, -3.092, 9.618], [-4.339, 1.381, 9.618], [-4.339, -3.092, 9.618], [-7.077, -3.618, 9.618], [-1.601, 0.856, 9.618], [-7.077, 0.856, 9.618], [-8.386, -1.412, 10.612], [-8.427, -5.864, 10.602], [-2.937, -1.393, 10.618], [-5.649, -0.843, 10.619], [-5.661, -5.326, 10.602], [-5.7, 3.644, 10.61], [-7.284, -4.491, 11.392], [-1.846, 0.021, 11.406], [-7.264, -0.018, 11.411], [-4.531, -6.721, 11.387], [-4.586, 2.251, 11.396], [-4.534, -2.243, 11.422], [-6.162, -3.092, 12.158], [-6.175, -7.546, 12.146], [-6.212, 1.423, 12.155], [-8.893, -3.645, 12.156], [-3.48, 0.855, 12.15], [-3.43, -3.675, 12.16], [-4.676, -5.905, 13.176], [-4.836, 3.101, 13.181], [-4.727, -1.405, 13.258], [-7.403, -0.869, 13.232], [-7.507, -5.374, 13.152], [-2.079, -0.756, 13.234], [-9.11, -4.54, 13.982], [-3.685, 0.081, 14.056], [-3.559, -4.545, 14.006], [-6.314, -2.324, 14.032], [-6.3, -6.68, 13.955], [-6.459, 2.314, 14.009], [-7.878, -3.274, 14.741], [-2.455, 1.479, 14.711], [-2.631, -3.008, 14.692], [-5.138, -8.034, 14.71], [-5.354, 0.904, 14.724], [-5.219, -3.817, 14.728], [-8.448, -1.062, 16.419], [-11.289, 2.577, 16.576], [-8.623, 1.566, 16.662], [-10.287, -3.307, 16.727], [-7.643, -3.769, 16.709], [-11.135, -0.858, 16.162], [-12.029, -5.569, 16.471], [-9.431, -5.739, 16.371], [-12.901, -2.849, 16.714], [-11.452, -8.175, 16.685], [-14.582, -4.822, 16.644], [-9.224, -0.021, 18.833], [-6.696, -0.774, 18.878], [-9.694, 2.74, 18.908], [-11.207, -1.998, 18.853], [-8.691, -2.759, 18.922], [-11.672, 0.806, 18.896], [-13.139, -4.18, 18.958], [-10.648, -4.904, 18.906], [-13.644, -1.171, 18.864], [-12.619, -6.966, 18.924], [-10.077, -7.679, 18.902], [-10.129, 1.263, 21.144], [-7.64, 0.45, 21.144], [-5.15, -0.363, 21.144], [-12.12, -0.77, 21.144], [-9.631, -1.583, 21.144], [-7.142, -2.396, 21.144], [-14.111, -2.803, 21.144], [-11.622, -3.616, 21.144], [-9.133, -4.43, 21.144], [-13.614, -5.65, 21.144], [-11.124, -6.463, 21.144], [-8.137, -1.176, 23.41], [-11.124, 2.483, 23.41], [-8.635, 1.67, 23.41], [-10.129, -3.21, 23.41], [-7.639, -4.023, 23.41], [-10.626, -0.363, 23.41], [-12.12, -5.243, 23.41], [-9.631, -6.056, 23.41], [-12.618, -2.396, 23.41], [-11.622, -8.089, 23.41], [-14.609, -4.43, 23.41]]}, "run_times": ["search of a film's placings with PET-MAD (116 atoms): 67 s on 16 vCPUs (Intel Xeon).", "r²SCAN+rVV10 relaxation of a slab, 5 runs (44 to 116 atoms): 81 to 842 s each on 16 vCPUs (AMD EPYC, Intel Xeon)."]}